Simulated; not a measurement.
{"step": "Hf(NH2)CpCl3* → HfCpCl3* + NH2*", "abbreviations": {"Cp": "cyclopentadienyl, C5H5"}, "face": "HfN(100)", "about": "Part of a network of reactions for the thermal atomic layer deposition of HfN on itself. The slab was cut from the crystal at rev-vdW-DF2's lattice (a = 4.529 Å), and is 6.9 Å thick, with its lowest 50% of atoms held and Hf and N outermost. In rev-vdW-DF2 it had the lowest surface energy of 6 endings with the film's own formula, of 6 low-index faces that aren't polar, each in its smallest cell. In rev-vdW-DF2's tests of this slab with Cl, CO and an adatom, a finer k-mesh than the energies' moved an energy of adsorption by up to 0.02 eV (1.1%), a wider cell (where the site was the same) by 0.01 eV (0.6%), and more held layers by 0.07 eV (3.0%), where the percentages are of those energies' mean size. Its low work function can bring the program's warning of density in the vacuum, but 7.5 Å more vacuum moved the energies of NH₃, NH₂ and Br by at most 0.001 eV (0.1% of their binding). Vibrations are taken on a rigid slab, so by the reduced mass the stretch of a bond to one of its N, other than H's, can be a quarter or more too low.", "method": "Plane-wave PAW DFT in our DFT code. rev-vdW-DF2 made the structures and vibrations, from starts that learned potentials proposed, and r²SCAN+rVV10, optB88-vdW and RPBE are single points on those structures. optB88-vdW is close kin to rev-vdW-DF2, so their agreement shows little, and RPBE has no dispersion, so it binds large fragments too weakly. A star marks what is adsorbed. Each fragment is alone in its cell on a clean face, where a film that grows is crowded and rough. Energies are electronic, with no zero-point energy unless they say so. The slab is Hf60N60, with its lowest 60 atoms held, in a cell of 1.54 nm² by 27.5 Å, with a dipole correction. Its k-mesh is 2×2 shifted for structures and 3×3 shifted for energies, which are extrapolated from a Gaussian smearing of 0.2 eV. Each energy had a search for lower electronic states. rev-vdW-DF2's also tested for a magnet, and the other methods have spin only where it found one. Wavenumbers are with the slab held still, so by the reduced mass the stretch of a bond to one of its atoms is too low, by up to about half where that atom is much the lighter. Reactants and products are each at their lowest found, and apart, from runs that aren't among those timed here. For a metal complex that any cycle doses, a whole silane, H2, O2, O3 and N2O, that is only among the forms in which it lands from the gas. Atoms count as bonded within 1.22 times the sum of their covalent radii plus 0.1 Å, and hollows of different stacking aren't told apart.", "search": "The learned potential PET-MAD began 18 scans and 40 guesses with the bonds half made, and refined the lowest, which it also tried at 24 other places. Another learned potential climbed from 32 copies of the lowest tops. DFT tried 1 of the lowest paths, and a lower one may exist. Moves between sites and conformers are taken to be faster than the step. One calculator jumped between all these structures, which is the likely cause of any warning on its trajectory's energy.", "known_errors": ["Against 15 barriers of small molecules on Ru, Rh, Ir and NiAl, derived from measurements (three are those of functionals that match molecular beams, one of them RPBE), the mean absolute error was 0.41 eV (46% of the mean size) in rev-vdW-DF2, 0.50 (55%) in r²SCAN+rVV10, 0.35 (39%) in optB88-vdW and 0.16 (18%) in RPBE. On average rev-vdW-DF2 put the 7 from the gas 0.56 eV (77%) too low, the 5 splittings on the surface 0.29 eV (31%) too low and the 3 recombinations 0.28 eV (22%) too high. In rev-vdW-DF2, 29 differences between them of over 0.2 eV (0.87 on average) were 58% off, and 86% had the right sign. So rev-vdW-DF2 missed our pass mark (0.2 eV and 25%, with differences under 50% off and 85% right in sign). RPBE met it. Trends between faces are barely tested. No measured case had a halogen, a precursor or a large ligand, or was on Mo or a silicide.", "In all 26 whole reactions that were checked against tabulated enthalpies (of metal halides, carbonyls and RuO₄), all four methods put the way from the gaseous precursor to the film too far uphill, by a mean 1.6 to 1.9 eV a molecule (47% to 57% of the mean size). Their spread doesn't show this error, and how it's shared among the steps is unknown.", "A random 162 steps were searched again on PET-MAD alone, about three times as hard and from another seed. In rev-vdW-DF2 its top was over 0.1 eV lower (about 14% of a typical barrier) in 24, and that much higher in 11. Only 10 of the lower ones were converged saddles that lead to the products, and those were at most 0.5 eV lower.", "As a test of the program alone, VASP made r²SCAN+rVV10 single points on the same structures for 1099 steps of smaller fragments without spin. Its barriers differed from our DFT code's by a mean 0.004 eV (0.6% of their mean size), and by at most 0.03."], "outcome": "The top is a saddle that was converged on DFT's forces, with a negative curvature along its mode. DFT relaxations from its two sides gave the structures before and after it. Those could stop at 0.05 eV/Å, so either may be a shelf and no true minimum.", "top_above_the_reactants_eV": {"rev-vdW-DF2": 1.0, "r²SCAN+rVV10": 1.02, "optB88-vdW": 1.0, "RPBE": 1.16, "range": "0.16 eV, 15% of their mean size (0.02 eV without RPBE)"}, "reaction_energy_eV": {"rev-vdW-DF2": 0.11, "r²SCAN+rVV10": 0.03, "optB88-vdW": 0.1, "RPBE": 0.48, "range": "0.45 eV, 250% of their mean size (0.08 eV without RPBE)", "signs": "too near zero to tell"}, "rates": {"about": "By transition-state theory, at kT/h over the highest in free energy of the top and the two sides, with no tunnelling, diffusion or count of equivalent paths. Where two fragments meet, a constant is per site, and is to be multiplied by both coverages. The adsorbate's atoms vibrate harmonically on a rigid slab, with imaginary modes and those under 50 cm⁻¹ raised to that, which understates the entropy of what is loosely bound.", "°C": [200, 300, 400], "forward": {"rev-vdW-DF2_zero_point_change_to_the_top_eV": -0.01, "rev-vdW-DF2_prefactor_over_the_top_at_300_°C_per_s": "1.6e+12", "log10_rate_constant_per_s": {"rev-vdW-DF2": [1.6, 3.5, 4.8], "r²SCAN+rVV10": [1.4, 3.3, 4.7], "optB88-vdW": [1.7, 3.5, 4.8], "RPBE": [-0.1, 2.1, 3.6], "range": [1.8, 1.4, 1.2], "range_without_RPBE": [0.3, 0.2, 0.1]}}, "backward": {"rev-vdW-DF2_zero_point_change_to_the_top_eV": 0.01, "rev-vdW-DF2_prefactor_over_the_top_at_300_°C_per_s": "7.0e+12", "log10_rate_constant_per_s": {"rev-vdW-DF2": [3.2, 4.9, 6.1], "r²SCAN+rVV10": [2.2, 4.1, 5.4], "optB88-vdW": [3.2, 4.9, 6.1], "RPBE": [5.4, 6.7, 7.6], "range": [3.2, 2.6, 2.2], "range_without_RPBE": [1.0, 0.8, 0.7]}}}, "in_rev-vdW-DF2": {"apart": {"Hf(NH2)CpCl3*": "Hf to 1 Hf; Cl to 1 Hf (×3); N to 1 Hf", "HfCpCl3*": "Hf to 4 Hf and 1 N; C to 1 Hf; Cl to 1 Hf (×3)", "NH2*": "N to 2 Hf"}, "along_the_path": {"before": {"eV_against_the_top_on_the_structures_mesh": -0.99, "parting_Hf1–N15_Å": 2.2, "bonded": "Hf to 1 Hf; Cl to 1 Hf (×3); N to 1 Hf"}, "top": {"eV_against_the_top_on_the_structures_mesh": 0.0, "parting_Hf1–N15_Å": 2.92, "bonded": "Hf to 4 Hf and 1 N; Cl to 1 Hf (×3); N to 2 Hf"}, "after": {"eV_against_the_top_on_the_structures_mesh": -0.49, "parting_Hf1–N15_Å": 3.82, "bonded": "Hf to 4 Hf and 1 N; Cl to 1 Hf (×3); N to 2 Hf"}}, "at_the_top": {"bonds_to_the_slab_Å": {"Hf1–N(s)": [2.38], "Hf1–Hf(s)": [3.24, 3.51, 3.54, 3.69], "Cl12–Hf(s)": [2.6], "Cl13–Hf(s)": [2.51], "Cl14–Hf(s)": [2.56], "N15–Hf(s)": [2.23, 2.75]}, "own_bonds_Å": {"Hf1–C2": 2.6, "Hf1–C4": 2.65, "C2–C4": 1.41, "Hf1–C6": 2.58, "C4–C6": 1.42, "Hf1–C8": 2.51, "C6–C8": 1.42, "Hf1–C10": 2.51, "C2–C10": 1.43, "C8–C10": 1.42, "Hf1–Cl12": 2.58, "Hf1–Cl13": 2.62, "Hf1–Cl14": 2.59}, "bader_charge_e": -1.28, "bader_charges_e": {"Hf1": 1.94, "C2": -0.16, "C4": -0.1, "C6": -0.14, "C8": -0.14, "C10": -0.16, "Cl12": -0.7, "Cl13": -0.72, "Cl14": -0.71, "N15": -1.29}, "work_function_eV": {"clean": 2.87, "with_it": 3.14}, "d_band_centre_of_the_bonded_atoms_when_clean_eV": 1.44, "largest_move_of_a_slab_atom_Å": 0.25, "wavenumbers_cm-1": "220i 47 57 68 73 93 103 130 138 146 189 204 212 227 229 238 243 252 276 295 438 552 586 596 618 693 789 799 805 833 835 879 905 1008 1018 1060 1064 1133 1252 1365 1373 1430 1439 1485 3134 3140 3150 3158 3170 3369 3469", "structure_Å": "Hf1 0.00 0.00 2.61; C2 -1.69 0.54 4.50; H3 -2.70 0.86 4.28; C4 -1.30 -0.79 4.78; H5 -1.95 -1.65 4.74; C6 0.09 -0.80 5.06; H7 0.69 -1.68 5.26; C8 0.56 0.54 4.99; H9 1.58 0.87 5.16; C10 -0.54 1.37 4.64; H11 -0.51 2.45 4.54; Cl12 2.23 -1.29 2.59; Cl13 -0.88 -2.46 2.45; Cl14 1.58 2.04 2.48; N15 -1.76 2.23 1.93; H16 -0.98 2.77 2.32; H17 -2.48 2.15 2.64; Hf(s) -1.70 1.03 0.05; Hf(s) 1.48 1.80 -0.06; Hf(s) -0.91 -2.12 -0.04; Hf(s) 2.23 -1.35 0.00; N(s) 0.27 -0.14 0.25; Hf(s) -2.41 4.04 -0.04"}}, "notes": ["Whatever has over nine atoms other than H is in a wider cell than the rest. Each energy is taken against its own cell's clean slab."], "run_times": ["a search for a fragment's poses with the learned potential PET-MAD (137 atoms): 967 s on 16 vCPUs (AMD EPYC).", "a search for a step's saddles with the learned potential PET-MAD (137 atoms): 1,428 s on 16 vCPUs (AMD EPYC).", "rev-vdW-DF2 search for a saddle and its ends in our DFT code, with the learned potential PET-MAD choosing the steps (137 atoms): 4,587 s on 16 vCPUs (Intel Xeon).", "rev-vdW-DF2 relaxation of a slab in our DFT code (120 atoms): 125 s on 16 vCPUs (AMD EPYC).", "a run of our DFT code that needed more memory, 4 runs (120 to 137 atoms): 345 to 1,200 s each on 16 vCPUs (AMD EPYC, Intel Xeon).", "rev-vdW-DF2 single point on a slab in our DFT code, with a search for lower electronic states, 2 runs (120 to 137 atoms): 937 to 1,102 s each on 32 vCPUs (AMD EPYC, Intel Xeon).", "r²SCAN+rVV10 single point on a slab in our DFT code, with a search for lower electronic states, 2 runs (120 to 137 atoms): 522 to 994 s each on 16 vCPUs (AMD EPYC, Intel Xeon).", "optB88-vdW single point on a slab in our DFT code, with a search for lower electronic states, 2 runs (120 to 137 atoms): 201 to 323 s each on 16 vCPUs (AMD EPYC, Intel Xeon).", "RPBE single point on a slab in our DFT code, with a search for lower electronic states, 2 runs (120 to 137 atoms): 221 to 226 s each on 16 vCPUs (AMD EPYC, Intel Xeon).", "rev-vdW-DF2 single point on a slab in our DFT code, with a search for lower electronic states (120 atoms): 122 s on 16 vCPUs (AMD EPYC).", "searches for saddles and their ends with a learned potential, and not DFT (137 atoms): 32 s on one shared H100.", "rev-vdW-DF2 force constants of an adsorbate by finite differences in our DFT code, 3 runs (137 atoms): 1,306 to 1,970 s each on 32 vCPUs (AMD EPYC, Intel Xeon)."]}